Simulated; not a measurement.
{"formula": "CsCuO2", "space_group": "Cmcm", "property": "electric field gradients and quadrupole couplings", "method": {"name": "r²SCAN", "program": "dft", "known_error": "In our tests on 74 crystals, 83 quadrupole couplings of various elements lay typically 10% from the measured ones, and within 25% four times in five, though small ones can be far off."}, "notes": ["The gradients are for atoms at rest. Vzz is the tensor's principal value of largest size. A coupling is the size of eQVzz/h, for the isotope's tabulated quadrupole moment Q (Stone, IAEA, INDC(NDS)-0833, 2021).", "The remaining notes are on the crystal's structure and ground state.", "In our tests on oxides and fluorides of Cu or Ag that is beyond divalent, the gap in r²SCAN was typically 45 to 65% narrower than HSE06's, which may itself be too wide."], "structure": {"cell": {"a": 5.32, "b": 12.168, "c": 5.418}, "sites": [["Cs", "4c", 0, 0.1847, 0.25], ["Cu", "4c", 0, 0.4983, 0.25], ["O", "8f", 0, 0.4002, -0.0032]], "relaxed_in": "r²SCAN", "starting_structure": "a measured one from the Crystallography Open Database"}, "values": {"sites": {"Cs": {"Vzz_1e21_V_per_m2": 7.0, "asymmetry": 0.6, "isotope": "133Cs", "quadrupole_coupling_size_MHz": 0.58, "highest_NQR_line_MHz": 0.12}, "Cu": {"Vzz_1e21_V_per_m2": -10.1, "asymmetry": 0.22, "Vzz_axis": "along a", "isotope": "63Cu", "quadrupole_coupling_size_MHz": 53.8, "highest_NQR_line_MHz": 27.1}, "O": {"Vzz_1e21_V_per_m2": -10.9, "asymmetry": 0.11, "isotope": "17O", "quadrupole_coupling_size_MHz": 6.78, "highest_NQR_line_MHz": 2.03}}}, "ground_state": {"method": "r²SCAN", "program": "dft", "energy_above_hull_meV_per_atom": 0, "magnetic_order": "none"}, "notes_on_the_results": {"notes": ["By Löwdin's projections, Cu's d orbitals hold 9.14 electrons, and dxy + dx²−y² − (dxz + dyz)/2 − dz² is −0.68, with z along the axis of Vzz. These counts move charge from anions to cations, so they compare only between sites with like neighbours, and to about 0.03 electron. A positive imbalance makes Vzz more positive, but uneven p orbitals, which aren't counted, often outweigh it."]}, "run_times": {"this_property": ["r²SCAN single point with electric field gradients (8 atoms, 200 k-points): 7 s on 4 vCPUs (AMD EPYC).", "r²SCAN single point (8 atoms, 200 k-points): 8 s on 4 vCPUs (AMD EPYC).", "Together these used 60 vCPU-seconds."]}}